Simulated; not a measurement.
{"formula": "Sr2CaSnSe4", "space_group": "P2/m", "property": "Seebeck coefficient against doping and temperature", "of": {"carriers": "electrons"}, "method": {"name": "Boltzmann equation at a constant relaxation time, on HSE06's bands with spin–orbit coupling, as our own script fitted them to its levels and r²SCAN's", "program": "The DFT code and BoltzTraP2 26.3.1", "known_error": "In our only tests with gaps over 1 eV in r²SCAN, on three oxides and TiCoSb, whose gaps reach 2.2 eV, it fell short of all 14 measured coefficients, typically by a third."}, "notes": ["BoltzTraP2 interpolated the bands from 589 k-points that symmetry leaves distinct, and misses further points near the edges by about 4 meV.", "Each mass is that of one parabolic band with as many electrons and the same conductivity or Seebeck coefficient.", "The values without an axis are for grains of all orientations side by side. In so low a symmetry the axes are the conductivity's principal ones, which are found anew at each doping and temperature.", "While one sign of carrier conducts, the coefficient depends on how the relaxation time changes with energy, and not on its length. The second set of values has scattering in proportion to the density of states, which in doped crystals missed measurements by more, nearly always falling short, and sometimes had the wrong sign.", "Doping only moves the Fermi level in the static crystal's bands, which is crude at 10²¹ per cm³. Phonon drag and polarons are left out, and whether the crystal can be so doped or so heated isn't calculated.", "The remaining notes are on the crystal's structure and ground state.", "The gap in r²SCAN+rVV10 is typically 20 to 30% too narrow, by our tests."], "values": {"net_doping_per_cm3": [1e+18, 1e+19, 1e+20, 1e+21], "seebeck_coefficient_microvolt_per_K": {"300 K": [-406, -229, -128, -38], "600 K": [-573, -380, -212, -77], "900 K": [-653, -456, -269, -111]}, "seebeck_coefficient_with_scattering_by_density_of_states_microvolt_per_K": {"300 K": [-309, -127, -26, -17], "600 K": [-433, -241, -93, -34], "900 K": [-521, -326, -154, -52]}, "seebeck_coefficient_by_axis_microvolt_per_K": {"best conducting": {"300 K": [-406, -229, -124, -36], "600 K": [-570, -376, -208, -71], "900 K": [-647, -450, -263, -102]}, "second": {"300 K": [-395, -218, -124, -36], "600 K": [-563, -370, -205, -80], "900 K": [-648, -452, -266, -120]}, "third": {"300 K": [-428, -256, -146, -46], "600 K": [-604, -409, -234, -90], "900 K": [-679, -482, -292, -125]}}, "conductivity_over_relaxation_time_1e18_per_ohm_m_s": {"300 K": [0.084, 0.82, 7.2, 55], "600 K": [0.071, 0.71, 6.7, 53], "900 K": [0.063, 0.63, 6.1, 51]}, "conductivity_over_relaxation_time_by_axis_1e18_per_ohm_m_s": {"best conducting": {"300 K": [0.14, 1.4, 12, 91], "600 K": [0.12, 1.2, 11, 86], "900 K": [0.1, 1.0, 9.9, 79]}, "second": {"300 K": [0.078, 0.75, 6.1, 41], "600 K": [0.061, 0.6, 5.5, 41], "900 K": [0.052, 0.51, 4.9, 40]}, "third": {"300 K": [0.03, 0.3, 3.3, 34], "600 K": [0.033, 0.33, 3.4, 34], "900 K": [0.033, 0.33, 3.3, 33]}}, "fermi_level_above_the_conduction_band_bottom_eV": {"300 K": [-0.05, 0.02, 0.12, 0.33], "600 K": [-0.18, -0.06, 0.08, 0.31], "900 K": [-0.35, -0.17, 0.02, 0.29]}, "conductivity_mass_in_electron_masses": {"300 K": [0.34, 0.35, 0.39, 0.51], "600 K": [0.39, 0.4, 0.42, 0.53], "900 K": [0.45, 0.45, 0.46, 0.56]}, "seebeck_mass_in_electron_masses": {"300 K": [0.5, 0.57, 1.1, 1.3], "600 K": [0.93, 0.96, 1.1, 1.3], "900 K": [1.1, 1.2, 1.2, 1.4]}, "highest_power_factor_over_relaxation_time_1e10_W_per_m_K2_s": {"300 K": 14, "600 K": 38, "900 K": 65}, "doping_at_that_power_factor_per_cm3": {"300 K": 2e+20, "600 K": 4e+20, "900 K": 6e+20}, "seebeck_coefficient_at_that_power_factor_microvolt_per_K": {"300 K": -94, "600 K": -133, "900 K": -144}, "with_a_coefficient_of_at_least_100_microvolt_per_K": {"highest_power_factor_over_relaxation_time_1e10_W_per_m_K2_s": {"300 K": 14}, "doping_at_that_power_factor_per_cm3": {"300 K": 2e+20}, "seebeck_coefficient_at_that_power_factor_microvolt_per_K": {"300 K": -100}}, "gap_of_these_bands_eV": 2.29}, "structure": {"cell": {"a": 7.47, "b": 4.32, "c": 7.512, "beta": 109.41}, "sites": [["Sr", "1a", 0, 0, 0], ["Sr", "1f", 0, 0.5, 0.5], ["Ca", "1e", 0.5, 0.5, 0], ["Sn", "1g", 0.5, 0, 0.5], ["Se", "2m", 0.2611, 0, 0.7567], ["Se", "2n", 0.2586, 0.5, 0.2489]], "relaxed_in": "r²SCAN+rVV10", "starting_structure": "a calculated one from the Alexandria database"}, "ground_state": {"method": "r²SCAN+rVV10", "program": "dft", "energy_above_hull_meV_per_atom": 43, "magnetic_order": "none"}, "notes_on_the_results": {"notes": ["The bands are r²SCAN's, corrected by a fit to HSE06's own levels at 44 k-points. Near the edges the fit misses a point that is left out of it by about 2 meV, on average.", "The bands have a gap of 2.29 eV, against a gap of 2.01 eV in r²SCAN with spin–orbit coupling.", "Within 0.3 eV of their bottom, the conduction bands have minima at the zone-boundary point k = (0.5, 0, 0) (one valley), at the zone-boundary point k = (0, 0, 0.5) (one valley, 0.07 eV higher), at Γ (one valley, 0.10 eV higher) and at the zone-boundary point k = (0.5, 0.5, −0.5) (one valley, shared by 2 bands, 0.13 eV higher). Here k is in the reciprocal axes of the conventional cell. Valleys with a barrier of under 15 meV between them count as one.", "The highest power factor is sought among the dopings of 10¹⁷ to 10²¹ per cm³ that give the coefficient the carriers' own sign, and leave the Fermi level within 0.5 eV of the gap. At 300 K its coefficient is under 100 μV/K in size, so the carriers' own conduction of heat would leave a poor thermoelectric."]}, "run_times": {"this_property": ["r²SCAN single point, 2 runs (8 atoms): 11 s (48 k-points) and 26 s (168 k-points) on 4 vCPUs (AMD EPYC).", "r²SCAN single point with band energies, 3 runs (8 atoms, 48 k-points): from 13 s (bands at 10 k-points) to 34 s (bands at 109 k-points) on 4 vCPUs (AMD EPYC), summing to 65 s.", "r²SCAN+SOC single point with band energies, 11 runs (8 atoms, 48 k-points): from 8 s (bands at 10 k-points) to 48 s (bands at 100 k-points) on 16 vCPUs, summing to 4.8 min.", "Gaussian-process model of a hybrid's correction to the bands, 3 runs: 1 to 2 s each on 4 vCPUs (AMD EPYC), summing to 5 s.", "HSE06+SOC single point with band energies, 2 runs (8 atoms, 16 k-points, light settings): 2.0 min (bands at 15 k-points) and 2.9 min (bands at 19 k-points) on 16 vCPUs (Intel Xeon).", "BoltzTraP2, band interpolation and Boltzmann transport (8 atoms, 6 bands, 589 irreducible k-points): 21 s on 4 vCPUs (AMD EPYC).", "BoltzTraP2, band interpolation and search for valleys (8 atoms, 6 bands, 589 irreducible k-points): 17 s on 4 vCPUs (AMD EPYC).", "Together these used 2.8 vCPU-hours."]}}